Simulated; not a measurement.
{"property": "local vibrational modes of a defect", "host": "bulk hexagonal BN", "formula": "BN", "defect": "Al on a site of B paired with N on a site of B", "symbol": "Al_B–N_B", "charge": "+2", "space_group_of_the_host": "P6_3/mmc", "series": ["Local modes of N on a site of B paired with another defect, in bulk hexagonal BN", "Local modes of Al_B–N_B in bulk hexagonal BN, by charge", "Local modes of Al_B–N_B(+2) across hosts"], "method": "Every value is calculated by DFT, and not measured, in the plane-wave PAW program VASP 6.6.1, and is in the meta-GGA r²SCAN unless it's under another method's name. The cell has 96 sites, on the measured lattice (Wyckoff, Crystal Structures, volume 1, 1963), with one mean-value k-point, a cutoff of 500 eV and the PAW files Al, B_GW and N_GW_new. Its charge has a uniform background, and its forces no correction for that. Each run began with a rough one in PBEsol, from neutral atoms, whose mismatch in charge can set off a BRMIX warning there. The form and spin that it starts from were the lowest at this charge in HSE06, in a search of many sites, shapes and spins in our DFT code, on an earlier build, in which this charge is stable for some Fermi levels. That leaves out states whose carrier spreads into the host's bands. Such a search misses a lower form in about 4% of cases. r²SCAN relaxed that start, and moved the light atom (N#1) by ±0.02 Å along three axes. The other force constants began as the perfect supercell's in r²SCAN, with guessed springs for new bonds. Those that a local mode needs were then calculated, by further moves along it, until at least 95% of it lay along calculated moves. That analysis is by our own code. To compare methods, the screened hybrid HSE06 and the GGAs PBEsol and RPBE were each set to relax the defect in that cell, and to move one light atom there along its stiffest axis. All keep that one lattice. Each method's own would change its values. There is no dispersion term, spin–orbit coupling, temperature or zero-point expansion of the lattice.", "lab_check": "For modes of heavier atoms, r²SCAN passed a check against 45 measured lines in semiconductors, with none in an oxide. It found no mode for one. Its harmonic values of the rest were 2.0% off on average and 9% at worst, and its changes between defects in one host were 8% off, with the right sign in 269 of the 270 that were over 3%. HSE06 was about 2% off, and PBEsol and RPBE 3 to 4% too low. Over both H and heavier atoms, 45 isotope shifts were 4.6% off. Most of the measured lines were read in abstracts, reviews and tables, and no mode in a gap of the host's bands was among them.", "known_error": "In 95 defects in oxides, nitrides and other crystals with wide gaps, a cell of about twice this size changed local modes by 0.5% on average and 2.6% at most, but for one that relaxed otherwise. A 2×2×2 k-mesh changed those of about 120 defects by 0.2% on average and 3% at most. Harder PAW files at 950 eV changed 115 defects' modes by 0.5% on average and 7% at most. Moving every atom changed three defects' by at most 0.2%. A mode near a band's edge can count as local in one cell and not in another, and one can be missed if it's weakly localised, above all in a gap, or if it lies mostly on a displaced neighbour. Under 1,000 cm⁻¹ HSE06's values, which come from its forces, are now and then rough. ", "definitions": "A local mode here lies outside the perfect crystal's phonon bands (over 1% above their top, or in a gap and 2.5% clear of them), and has at least 30% of its kinetic energy on the light atoms and their neighbours. The defect's other atoms may have modes of their own, which are given apart, and only where they were calculated and lie over 2% above the bands. The point group is that of the atoms within about 3 Å of the defect, to 0.05 Å. Modes that it makes degenerate are given as one, at their mean, since the cell's shape and its k-points can split them, and can lower the point group too. Wavenumbers are harmonic unless they're called anharmonic, and are for each element's commonest isotope. Whether a mode shows in infrared absorption or Raman scattering isn't calculated. A light atom's force constants and own wavenumbers are with every other atom held, along its three principal axes, and aren't lines of a spectrum. Its quartiles are those of the wavenumbers among which its kinetic energy along that axis is shared once all atoms move. Inside the host's bands these are rough, since they rest mostly on the perfect crystal's force constants, and are no sharp lines. A small v is a vacancy.", "structure_in_r²SCAN": {"shape": "One N lies on a 3-fold site of B, with 3 N at 1.30 to 1.37 Å. One Al lies between the sites, with 4 N at 1.75 to 1.99 Å. A 3-fold site of B is empty, 2.56 Å from the N and 1.03 Å from the Al. Those two atoms are 2.78 Å apart.", "point_group": "C1", "atoms_Å": {"N#1": "0.000 0.000 0.000", "N#2": "0.047 1.291 -0.168", "N#3": "1.154 -0.678 0.145", "N#4": "-1.204 -0.651 0.004", "Al#5": "-1.347 2.239 -0.939"}, "largest_force_left_eV/Å": 0.005}, "electrons_in_r²SCAN": {"net_spin_μB": 0, "least_gap_within_one_spin_at_the_k_point_eV": 1.35, "energies_of_other_net_spins_above_it_unrelaxed_eV": {"2 μB": 1.69}}, "top_of_the_host's_phonon_bands_in_r²SCAN": "1541 cm⁻¹, from the force constants of a perfect cell of 168 sites. Those lack the long-range field of the longest longitudinal optical waves, which may lie higher, or in a gap. Without that field a gap among the optical bands can also close, and a mode in it then isn't listed.", "local_modes": "In r²SCAN none was found about N#1, whose motion is shared among the host's own modes, or only weakly localised.", "light_atoms_in_r²SCAN": [{"atom": "N#1", "neighbours_Å": {"N#2": 1.303, "N#3": 1.346, "N#4": 1.369}, "principal_axes": [{"axis": "0.10 -0.99 0.13", "force_constant_eV/Å²": 69.7, "own_wavenumber_cm⁻¹": 1164, "quartiles_cm⁻¹": [700, 1270, 1400]}, {"axis": "0.99 0.11 0.08", "force_constant_eV/Å²": 57.7, "own_wavenumber_cm⁻¹": 1059, "quartiles_cm⁻¹": [670, 1160, 1200]}, {"axis": "-0.10 0.12 0.99", "force_constant_eV/Å²": 19.3, "own_wavenumber_cm⁻¹": 612, "quartiles_cm⁻¹": [610, 670, 690]}]}], "own_wavenumber_of_N#1_along_its_stiffest_axis": {"by_method_cm⁻¹": {"r²SCAN": 1164, "HSE06": 1203, "PBEsol": 1162, "RPBE": 1149}, "methods'_range_as_%_of_their_mean": 4.6}, "bonds_by_method_Å": {"mean from N#1 to N#2 and N#3": {"r²SCAN": 1.324, "HSE06": 1.315, "PBEsol": 1.325, "RPBE": 1.331}}, "host_crystal": {"primitive_cell_Å": ["2.5040 0.0000 0.0000", "-1.2520 2.1685 0.0000", "0.0000 0.0000 6.6610"], "supercell_matrices": {"96 sites": [[3, 0, 1], [-3, 0, 1], [-2, -4, -1]]}}, "run_times": ["r²SCAN relaxation, force constants and local modes, in VASP, in the small cell (96 atoms): 2,485 s on 16 vCPUs (AMD EPYC).", "HSE06 relaxation and displacements, in VASP, in the small cell (96 atoms): 1,528 s on 16 vCPUs (AMD EPYC).", "PBEsol relaxation and displacements, in VASP, in the small cell (96 atoms): 277 s on 16 vCPUs (AMD EPYC).", "RPBE relaxation and displacements, in VASP, in the small cell (96 atoms): 360 s on 16 vCPUs (AMD EPYC).", "r²SCAN single point at another spin, in VASP, in the small cell (96 atoms): 227 s on 16 vCPUs (AMD EPYC)."]}